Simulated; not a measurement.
{"material": "amorphous La₅₀Nb₅₀ oxide", "nominal_atomic_percent": {"La": 16.67, "Nb": 16.67, "O": 66.67}, "how_its_cells_were_made": "The learned potential PET-MAD-S 1.6 cooled 6 melts of about 102 atoms (starting temperature 3600 to 4300 K) at 80 to 94 K/ps, with its pressure corrected to DFT's, to 45% of their starting temperature, and then to 300 K in a few ps. VASP, in r²SCAN+rVV10 without spin, then relaxed each glass's atoms and volume at 0 K. Springs kept the hot anions from pairing. So fast a quench leaves more disorder than a real glass has, and the composition may really crystallise or unmix.", "cell": "Number 3 of 6. One cell's values scatter about the glass's.", "atoms_in_the_cell": {"La": 17, "Nb": 17, "O": 68}, "structure": {"method": "A learned potential's quench, last relaxed in r²SCAN+rVV10 by our DFT code.", "cubic_cell_side_angstrom": 11.359, "positions_angstrom": {"La": [[2.09, 9.18, 3.41], [8.29, 5.23, 8.7], [8.14, 5.11, 1.12], [0.21, 6.46, 5.34], [6.29, 1.67, 9.95], [8.59, 11.16, 1.16], [2.49, 5.8, 8.8], [8.66, 10.0, 8.8], [5.38, 4.07, 5.66], [0.26, 2.88, 7.15], [1.0, 9.42, 7.55], [5.39, 6.93, 3.11], [0.77, 10.8, 11.1], [10.0, 10.92, 5.41], [6.15, 10.19, 5.04], [4.48, 11.13, 1.19], [11.29, 3.02, 2.22]], "Nb": [[2.75, 7.99, 0.15], [2.24, 2.57, 10.33], [8.65, 4.91, 4.68], [5.22, 5.18, 10.53], [3.95, 7.95, 6.11], [10.31, 2.33, 10.5], [7.14, 1.76, 3.6], [10.72, 7.31, 9.63], [9.87, 8.37, 2.61], [4.42, 3.52, 1.85], [6.51, 8.57, 11.16], [2.32, 4.07, 4.28], [7.78, 1.87, 6.85], [2.46, 0.91, 4.75], [4.26, 9.45, 8.93], [8.44, 7.8, 5.96], [3.92, 0.93, 7.48]], "O": [[7.52, 0.59, 8.14], [8.9, 1.08, 10.37], [6.34, 0.22, 2.91], [3.99, 0.08, 5.52], [2.73, 0.96, 11.18], [0.17, 7.87, 3.34], [10.57, 10.77, 7.57], [9.61, 1.75, 6.52], [4.48, 9.19, 10.98], [3.94, 4.9, 3.64], [9.65, 3.51, 0.45], [8.73, 7.19, 1.77], [1.7, 3.71, 8.81], [2.27, 9.67, 1.09], [4.95, 5.07, 8.74], [3.53, 2.63, 4.96], [10.1, 4.59, 5.96], [3.4, 7.81, 8.0], [6.64, 6.66, 10.88], [6.02, 8.76, 1.62], [2.65, 3.13, 2.28], [7.59, 3.17, 5.14], [9.7, 6.05, 10.53], [7.82, 6.04, 6.49], [3.81, 2.16, 8.93], [3.71, 3.93, 11.06], [4.27, 8.73, 4.33], [5.53, 1.75, 6.74], [10.85, 9.18, 9.76], [0.88, 4.95, 3.48], [10.81, 1.05, 0.84], [1.17, 7.14, 10.78], [3.89, 6.68, 10.61], [8.04, 9.61, 6.52], [6.94, 5.34, 3.89], [5.43, 5.1, 1.34], [3.15, 7.41, 1.86], [8.61, 1.83, 2.56], [5.15, 2.1, 0.91], [4.95, 11.25, 8.91], [2.15, 1.41, 6.85], [7.04, 8.05, 4.73], [2.89, 0.17, 3.09], [1.08, 10.86, 5.04], [1.05, 2.38, 4.42], [9.3, 6.77, 4.42], [9.44, 4.39, 3.11], [0.57, 1.47, 9.63], [2.4, 9.31, 9.79], [3.04, 10.49, 7.69], [10.32, 8.47, 5.96], [6.5, 11.16, 11.33], [8.97, 9.8, 3.45], [2.05, 8.05, 5.68], [6.83, 4.09, 10.53], [0.43, 6.83, 8.13], [0.9, 3.3, 0.05], [6.17, 8.9, 9.25], [5.15, 9.17, 6.91], [7.64, 0.67, 5.15], [9.18, 7.54, 8.37], [1.97, 4.79, 6.01], [5.68, 2.95, 3.31], [10.51, 9.5, 1.28], [7.27, 3.37, 7.81], [8.25, 9.18, 11.06], [4.71, 6.34, 5.77], [10.01, 3.43, 8.99]]}}, "density": {"method": "The volume that VASP's r²SCAN+rVV10 gave after the learned potential's quench.", "known_error": "It was 4% from the measured density (root mean square) in 45 oxide glasses and dense films.", "g_per_cm3": 5.7}, "thermal_conductivity": {"method": "Calculated by the harmonic theory of Allen and Feldman, in r²SCAN+rVV10 without spin, by our plane-wave PAW DFT code. That relaxed the cell's atoms again at its volume, to 0.003 eV/Å, and found its force constants by perturbation theory, at 500 eV and Γ. They were interpolated to 4×4×4 wavevectors, with the long-ranged forces of the Born charges. A mode's diffusivity sums its couplings to the others by the heat flux, and we gave that sum's delta function a Gaussian's standard deviation of 0.95 meV, which is four spacings of the lower half of the modes. The modes have Bose–Einstein statistics, and the structure is frozen at every temperature. Anharmonicity, the long free paths of sound waves, any electrons' heat and a film's interfaces are left out.", "known_error": "It usually reads low, and it failed its check on films. For about 55 bulk oxide glasses at room temperature, it gave a median 0.8 of the measured value, and 0.65 to 1.1 for eight in ten. About a quarter of those were measured as diffusivities, which we multiplied by our own heat capacities. For 19 oxide and nitride films the median was 0.8 too, but that range was 0.5 to 1.6, and it predicted the changes between one laboratory's films no better than assuming none. In–Zn and In–Ga–Zn oxides read 0.45 to 0.75, and no oxide of Hf or Zr could be checked. Other temperatures are nearly unchecked, and the cold values can be much lower still, as Si₃N₄'s was at 100 K.", "cautions": ["Some of these results are doubtful; see the notes after them."], "at_300_k_w_per_m_k": 0.753, "along_x_y_and_z_at_300_k_w_per_m_k": [0.782, 0.762, 0.715], "by_temperature_w_per_m_k": {"100 K": 0.401, "150 K": 0.537, "200 K": 0.634, "250 K": 0.703, "300 K": 0.753, "400 K": 0.816, "500 K": 0.852, "600 K": 0.873}, "notes_on_the_results": {"cautions": ["In this cell, some interpolated modes away from Γ are imaginary, and are left out."]}}, "dielectric_response": {"method": "Perturbation theory in r²SCAN+rVV10 by our DFT code, on a shifted 2×2×2 mesh, with the ions' part from the harmonic modes at Γ. One soft mode can dominate that part in a cell.", "known_error": "These weren't themselves checked against measurements. In 356 oxide cells both constants were a median 2% above those of a method in VASP, whose static constant erred by about 25% against measured oxides. That one was 1.6 to 1.8 times too high for five of nine films with much La or Zr, and only 0.4 to 0.6 of the four highest measured constants, those of Nb₂O₅, SrTa₂O₆, LaLuO₃ and a bismuth borate.", "electronic_dielectric_constant": 4.53, "static_dielectric_constant": 33.5, "mean_born_charges_e": {"La": 4.44, "Nb": 5.59, "O": -2.51}}, "run_times": ["r²SCAN+rVV10 relaxation, perturbation theory with a field and Allen–Feldman sums in our DFT code (102 atoms): 640 s on 16 vCPUs (AMD EPYC)."]}